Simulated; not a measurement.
{"formula": "SrZnOS", "space_group": "P6_3mc", "property": "large polarons", "method": {"name": "r²SCAN, by Fröhlich's model and Feynman's solution of it, from the band masses, the Born charges and the vibrations at Γ", "program": "dft", "known_error": "In our tests on six simple semiconductors and halides, the electrons' coupling lay within 20% of the value that follows from measurements in five (listed by Devreese, arXiv:cond-mat/0004497) and was half of it in CuCl (whose measured phonon we took from memory), and holes, edges of d or f bands and compounds of Pb, Bi or Po weren't tested."}, "notes": ["Masses are in electron masses, at the polar phonons' energy from each band edge, and α is the Fröhlich coupling. The model leaves out short-range forces, which can trap a carrier whatever its α.", "The remaining notes are on the crystal's structure and ground state.", "The gap in r²SCAN is typically 20 to 30% too narrow, by our tests."], "values": {"electron_frohlich_coupling": 1.22, "electron_polaron_binding_meV": 55, "electron_polaron_mass_m_e": 0.34, "hole_frohlich_coupling": 2.46, "hole_polaron_binding_meV": 114, "hole_polaron_mass_m_e": 2.3, "mean_longitudinal_polar_phonon_meV": 45}, "structure": {"cell": {"a": 3.911, "c": 11.575}, "sites": [["Sr", "2b", "1/3", "2/3", 0], ["Zn", "2a", 0, 0, 0.2307], ["O", "2a", 0, 0, 0.0678], ["S", "2b", "1/3", "2/3", 0.3038]], "relaxed_in": "r²SCAN", "starting_structure": "a calculated one, made by putting other elements into a structure from the Materials Project or the Crystallography Open Database and relaxing it with the learned potential PET-OMat"}, "ground_state": {"method": "r²SCAN", "program": "dft", "energy_above_hull_meV_per_atom": 0, "magnetic_order": "none"}, "notes_on_the_results": {"notes": ["ε∞ is 4.39 and ε₀ is 10.2, and 1/ε∞ − 1/ε₀, as a mean over directions, is 0.130. The longitudinal polar modes that screen most lie between 32 and 73 meV.", "Electrons, at Γ: the conductivity mass is 0.27, and α uses ⟨√m⟩² = 0.28. Summed over the polar modes, α is 1.22, and with a mean phonon of 45 meV the length √(ħ/2mω) is 17.6 Å. The polaron is bound by 55.2 meV, and its mass is 0.34.", "Holes, at Γ: the conductivity mass is 1.4, and α uses ⟨√m⟩² = 1.2, over 3 bands. Summed over the polar modes, α is 2.46, and with a mean phonon of 45 meV the length √(ħ/2mω) is 8.6 Å. The polaron is bound by 114 meV, and its mass is 2.3. The bands' mixing, which is left out, would make the polaron heavier. By direction and band, the masses run from about 0.22 to 2.0 or more, so one mass stands for them only roughly."]}, "run_times": {"this_property": ["r²SCAN DFPT Γ-point phonons, permittivity and Born charges with their ground state (8 atoms, 72 k-points, further k-points of its own for the field's response): 4 s on one H100 GPU.", "r²SCAN single point with band energies (8 atoms, 72 k-points, bands at 42 k-points): 10 s on 4 vCPUs (AMD EPYC).", "Together these used 40 vCPU-seconds and 4 s of an H100."]}}